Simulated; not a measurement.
{"formula": "BeAlSiO4(OH)", "space_group": "P2_1/c", "property": "the elastic constants, and the bulk, shear and Young's moduli", "method": {"name": "small strains, starting from the crystal as relaxed in PBE", "program": "our DFT code", "run_in": "PBE", "as_run": ["Our DFT code strained the relaxed crystal, in PBE."], "in_general": "The cell is strained slightly along each independent direction, its atoms are relaxed, and the elastic constants are read from the stresses, in the ground state's own method and magnetic order. The moduli are Hill's means for a dense polycrystal at 0 K. They say how a perfect crystal gives at first, and nothing of when it yields or breaks. Our DFT code, VASP or ABINIT gives the forces and stresses, and our own scripts fit the constants to them. Outside our DFT code they also relax the atoms, and they correct VASP's stress for its cutoff."}, "notes": ["Our DFT code strained the relaxed crystal, in PBE."], "structure": {"cell": {"a": 4.679, "b": 14.487, "c": 4.827, "beta": 100.37}, "sites": [["Be", "4e", 0.0438, 0.1989, 0.3261], ["Al", "4e", 0.4575, 0.5553, 0.2491], ["H", "4e", 0.5126, 0.2038, 0.4757], ["Si", "4e", 0.0367, 0.6005, 0.6769], ["O", "4e", 0.0249, 0.7001, 0.8435], ["O", "4e", 0.1521, 0.6237, 0.3796], ["O", "4e", 0.2645, 0.533, 0.8819], ["O", "4e", 0.2876, 0.0526, 0.8998], ["O", "4e", 0.3779, 0.1679, 0.3401]], "relaxed_in": "PBE", "starting_structure": "a measured one from the Crystallography Open Database"}, "values": {"bulk_modulus_in_GPa": 143, "shear_modulus_in_GPa": 91, "Young's_modulus_in_GPa": 224}, "notes_on_the_results": {"notes": ["Elastic constants in GPa (atoms relaxed under strains of about 1%, x along a and y in the plane of a and b): C₁₁ = 263, C₁₂ = 78.6, C₁₃ = 94.8, C₂₂ = 241, C₂₃ = 75.7, C₃₃ = 295, C₄₄ = 98.4, C₅₅ = 103, C₆₆ = 75.5, C₁₅ = 14.5, C₂₅ = 16.0, C₃₅ = −9.9, C₄₆ = 12.9.", "A polycrystal, by Hill's mean: bulk modulus 143 GPa, shear modulus 90.5 GPa, Young's modulus 224 GPa, Poisson's ratio 0.24."]}, "run_times": {"this_calculation": ["Our DFT code, PBE relaxation in a fixed cell for the elastic constants, 9 runs (36 atoms, 72 k-points): from 10 s to 22 s (both of those: 6 steps) on 16 vCPUs, summing to 2.1 min."]}}